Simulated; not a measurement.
{"material": "amorphous B₆₄Zn₃₆ oxide", "family": "silicate glasses and oxynitrides", "design": {"base": "B", "second": "Zn", "second_percent": 36, "third": null, "third_percent": 0, "fourth": null, "fourth_percent": 0, "nitrogen": 0}, "nominal_atomic_percent": {"B": 27.59, "O": 56.9, "Zn": 15.52}, "method": "One cell of this glass, which learned potentials quenched from the melt and DFT then relaxed. One cell's values scatter about the glass's. Springs kept the hot anions from pairing. So fast a quench leaves more disorder than a real glass has, and the composition may really crystallise or unmix. VASP then calculated the cells in r²SCAN+rVV10 at one k-point, without spin. A cell counts as relaxed if no force is over 0.15 eV/Å. A learned potential proposes how the ions follow a strain or a field, and directions in which it slides are pinned. That can leave one cell's modulus a fifth too high. The moduli are Voigt's averages, an upper bound. Neighbours are counted within 1.32 times the cation's usual distance to its three nearest anions, and their means are over the cations. The mean bond length averages each kind of bond's median. The formation energy is from the elements' crystals and molecules, whose runs had their own cutoff and k-meshes, with no correction. The electrons' responses are plain r²SCAN's. The spectrum is of independent electrons on a finer mesh, with the empty bands raised by HSE06's shift. Tauc's line is fitted where α is 30,000 to 200,000 per cm, and no gap is given where it ends well below the cells' lowest transitions. The index is at 633 nm, from ε∞ in a finite field, with that spectrum's dispersion.", "check_against_measurements": {"summary": "Against measurements on dense films and bulk glasses of oxides and oxynitrides, this method's mean error, and its root-mean-square error in a change, were: density 1% low and 5% (45 cases); Young's modulus 18% low and 21% (29 cases); index 1% high and 3% (34 cases); dielectric constant κ 3% low and 37% (76 cases); Tauc gap 13% low and 23% (31 cases, and 1 with no value). Over amorphous materials of all sorts, they were 1% high and 2% for 50 bond lengths, and 1% high and 13% for 53 coordination numbers. No formation energy or thermal conductivity was compared.", "properties": {"density": {"bar": "met", "least_change_taken_as_resolved": "12%"}, "Young's modulus": {"bar": "missed, with an error in a change of 21% (23% among films), against a bar of 11% and 64% for predicting no change", "least_change_taken_as_resolved": "26%"}, "refractive index": {"bar": "missed, with an error in a change of 4.1% among films, against a bar of 3.5% and 19% for predicting no change", "least_change_taken_as_resolved": "7%"}, "dielectric constant κ": {"bar": "missed, with an error in a change of 37% (45% among films), against a bar of 15% and 90% for predicting no change", "least_change_taken_as_resolved": "57%"}, "Tauc gap": {"bar": "missed, with an error in a change of 23%, against a bar of 9% and 39% for predicting no change", "least_change_taken_as_resolved": "26%"}, "mean bond length": {"bar": "missed, with an error in a change of 2.7% among films, against a bar of 2% and 22% for predicting no change", "least_change_taken_as_resolved": "4%"}, "mean coordination number": {"bar": "missed, with an error in a change of 13% (15% among films), against a bar of 10% and 69% for predicting no change", "least_change_taken_as_resolved": "17%"}}}, "atoms_in_the_cell": {"B": 28, "O": 57, "Zn": 15}, "density_g_per_cm3": 3.423, "youngs_modulus_gpa": 73.275, "mean_coordination": 3.744, "mean_bond_length_angstrom": 1.651, "formation_energy_ev_per_atom": -2.263, "static_dielectric_constant": 7.065, "refractive_index": 1.666, "bulk_modulus_gpa": 75.494, "shear_modulus_gpa": 27.377, "electronic_dielectric_constant": 2.735, "hse06_gap_between_levels_at_gamma_ev": 5.302, "failures": [], "structure_from_the_learned_potential": {"cubic_cell_side_angstrom": 10.189, "positions_angstrom": {"B": [[5.597, 6.918, 7.589], [3.904, 0.468, 0.883], [3.445, 7.018, 6.029], [6.836, 4.058, 9.441], [3.765, 0.682, 4.709], [1.483, 7.965, 8.872], [0.87, 4.597, 4.094], [2.074, 3.903, 8.102], [0.689, 8.659, 2.879], [2.23, 0.223, 2.737], [9.083, 5.282, 5.325], [5.474, 0.496, 7.826], [3.134, 5.74, 1.153], [6.032, 2.96, 7.283], [5.149, 2.478, 3.521], [6.317, 7.075, 3.495], [1.167, 4.352, 1.277], [0.951, 6.878, 1.06], [2.322, 0.336, 6.568], [8.089, 6.599, 7.192], [10.139, 0.892, 3.391], [2.395, 4.765, 5.937], [2.229, 8.966, 4.872], [8.771, 0.51, 10.126], [7.968, 5.248, 0.935], [7.602, 10.031, 6.381], [5.456, 9.03, 2.216], [3.149, 9.905, 8.77]], "O": [[8.263, 1.494, 0.729], [9.963, 0.662, 9.448], [2.792, 8.387, 9.005], [6.506, 9.853, 2.373], [4.511, 9.887, 8.303], [0.786, 8.085, 7.714], [2.346, 6.836, 1.343], [2.582, 2.958, 8.959], [0.716, 7.442, 9.903], [6.454, 2.645, 3.122], [2.674, 6.022, 5.484], [1.642, 9.337, 2.126], [9.236, 1.896, 3.497], [5.858, 3.822, 0.144], [1.438, 9.893, 5.736], [5.985, 5.761, 3.725], [9.756, 9.734, 3.267], [5.417, 1.894, 7.945], [4.458, 6.679, 6.891], [4.785, 1.292, 4.104], [6.721, 3.857, 8.084], [1.498, 4.041, 5.179], [2.598, 4.482, 1.006], [3.062, 9.867, 3.99], [1.286, 1.204, 3.313], [8.129, 9.507, 9.849], [4.475, 9.267, 1.251], [3.42, 0.953, 5.986], [0.687, 3.075, 0.916], [1.213, 8.18, 4.211], [0.859, 4.459, 8.163], [3.205, 8.288, 5.686], [6.749, 6.533, 6.814], [4.935, 1.363, 0.546], [8.665, 9.191, 6.635], [1.247, 4.253, 2.867], [7.51, 0.503, 5.199], [4.271, 3.455, 3.175], [8.26, 4.247, 5.38], [2.923, 0.359, 10.023], [5.683, 7.317, 8.864], [9.034, 6.375, 6.176], [8.041, 4.61, 9.87], [7.648, 6.56, 1.051], [0.143, 7.554, 2.116], [7.578, 7.537, 3.816], [5.952, 3.161, 5.964], [8.251, 4.573, 2.077], [2.942, 4.234, 7.052], [2.176, 0.308, 7.89], [0.381, 5.495, 0.896], [8.528, 6.844, 8.423], [4.458, 5.973, 1.012], [6.618, 10.105, 7.341], [3.139, 1.017, 2.009], [5.344, 7.864, 2.933], [9.998, 5.468, 4.284]], "Zn": [[7.849, 9.485, 3.689], [9.523, 9.215, 8.412], [7.362, 7.766, 9.782], [6.539, 1.407, 1.506], [1.345, 1.704, 9.782], [7.704, 2.407, 4.665], [9.16, 2.875, 1.773], [0.062, 8.277, 5.883], [8.88, 6.45, 2.777], [6.358, 4.942, 5.396], [2.546, 2.803, 2.603], [4.346, 2.767, 9.591], [5.491, 4.662, 2.08], [9.952, 5.611, 9.112], [4.2, 7.701, 0.043]]}}, "structure_relaxed_by_dft": {"cubic_cell_side_angstrom": 10.212, "positions_angstrom": {"B": [[5.603, 6.938, 7.617], [3.924, 0.465, 0.882], [3.461, 7.032, 6.036], [6.843, 4.075, 9.461], [3.776, 0.683, 4.731], [1.488, 7.976, 8.88], [0.863, 4.613, 4.097], [2.075, 3.911, 8.126], [0.7, 8.682, 2.876], [2.257, 0.224, 2.742], [9.102, 5.296, 5.341], [5.481, 0.496, 7.838], [3.148, 5.75, 1.161], [6.028, 2.974, 7.296], [5.165, 2.489, 3.542], [6.343, 7.091, 3.506], [1.166, 4.359, 1.286], [0.953, 6.897, 1.051], [2.313, 0.331, 6.586], [8.109, 6.635, 7.212], [10.179, 0.902, 3.395], [2.397, 4.78, 5.945], [2.238, 8.981, 4.88], [8.788, 0.501, 10.161], [7.983, 5.255, 0.938], [7.621, 10.046, 6.396], [5.476, 9.056, 2.225], [3.154, 9.924, 8.788]], "O": [[8.277, 1.498, 0.729], [9.995, 0.634, 9.495], [2.799, 8.4, 9.021], [6.516, 9.892, 2.402], [4.512, 9.911, 8.312], [0.794, 8.091, 7.719], [2.354, 6.851, 1.335], [2.591, 2.964, 8.979], [0.72, 7.462, 9.92], [6.476, 2.645, 3.143], [2.705, 6.028, 5.476], [1.662, 9.361, 2.127], [9.271, 1.903, 3.498], [5.868, 3.838, 0.152], [1.434, 9.908, 5.747], [6.017, 5.773, 3.739], [9.794, 9.761, 3.264], [5.43, 1.896, 7.96], [4.468, 6.704, 6.909], [4.786, 1.314, 4.136], [6.712, 3.875, 8.103], [1.488, 4.065, 5.192], [2.607, 4.491, 1.019], [3.072, 9.892, 4.001], [1.307, 1.214, 3.31], [8.138, 9.522, 9.875], [4.501, 9.29, 1.247], [3.414, 0.951, 6.008], [0.693, 3.078, 0.916], [1.219, 8.196, 4.21], [0.857, 4.469, 8.196], [3.213, 8.306, 5.695], [6.764, 6.563, 6.838], [4.957, 1.363, 0.537], [8.676, 9.191, 6.659], [1.247, 4.263, 2.871], [7.556, 0.509, 5.215], [4.287, 3.465, 3.175], [8.282, 4.255, 5.407], [2.936, 0.355, 10.046], [5.686, 7.333, 8.896], [9.055, 6.393, 6.197], [8.052, 4.623, 9.889], [7.668, 6.572, 1.059], [0.148, 7.578, 2.111], [7.606, 7.559, 3.831], [5.94, 3.187, 5.977], [8.27, 4.575, 2.078], [2.936, 4.257, 7.071], [2.165, 0.295, 7.913], [0.385, 5.509, 0.895], [8.546, 6.871, 8.45], [4.472, 5.985, 1.018], [6.623, 10.128, 7.342], [3.173, 1.014, 2.016], [5.371, 7.877, 2.928], [10.008, 5.482, 4.288]], "Zn": [[7.882, 9.514, 3.697], [9.543, 9.213, 8.437], [7.363, 7.785, 9.815], [6.554, 1.422, 1.514], [1.351, 1.697, 9.804], [7.737, 2.418, 4.682], [9.185, 2.88, 1.769], [0.057, 8.295, 5.885], [8.901, 6.479, 2.778], [6.376, 4.97, 5.428], [2.566, 2.814, 2.586], [4.352, 2.777, 9.626], [5.505, 4.68, 2.095], [9.963, 5.626, 9.129], [4.192, 7.719, 0.054]]}}, "run_times": ["melt and quench on the learned potential PET-MAD-S 1.6 (with VASP's single points, to correct its pressure), 4 runs (102 atoms): 2,417 to 5,220 s each on 16 vCPUs (AMD EPYC, Intel Xeon).", "r²SCAN+rVV10 relaxation in VASP, 6 runs (100 to 102 atoms): 446 to 4,279 s each on 16 vCPUs (AMD EPYC).", "r²SCAN response to a field in VASP, 4 runs (100 to 102 atoms): 914 to 3,742 s each on 16 vCPUs (AMD EPYC, Intel Xeon).", "r²SCAN+rVV10 force constants in VASP, 4 runs (100 to 102 atoms): 851 to 1,162 s each on 16 vCPUs (AMD EPYC, Intel Xeon).", "r²SCAN+rVV10 elastic constants in VASP, 5 runs (100 to 102 atoms): 1,306 to 2,323 s each on 16 vCPUs (AMD EPYC, Intel Xeon).", "HSE06 levels in VASP, 4 runs (100 to 102 atoms): 160 to 219 s each on 16 vCPUs (AMD EPYC).", "r²SCAN optical spectrum in VASP, 4 runs (100 to 102 atoms): 595 to 1,850 s each on 16 vCPUs (AMD EPYC).", "melt and quench on the learned potential PET-MAD-S 1.6 (with VASP's single points, to correct its pressure), 2 runs (100 atoms): 7,097 to 7,144 s each on 4 vCPUs (AMD EPYC).", "r²SCAN+rVV10 elastic constants in VASP, with no result: 1,970 s on 16 vCPUs (AMD EPYC)."]}